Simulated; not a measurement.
{"formula": "SrO", "space_group": "Fm-3m", "property": "the electronic and static permittivities, Born charges and optical vibrations at Γ", "method": {"name": "the dielectric response, starting from the crystal as relaxed in r²SCAN+D4", "program": "our DFT code", "run_in": "r²SCAN+D4", "as_run": ["Our DFT code calculated the response to a field by perturbation theory in r²SCAN, and the vibrations at Γ from displacements in r²SCAN+D4, for the relaxed crystal."], "by_quantity": ["birefringence: r²SCAN, of the electrons alone, at long wavelengths; in size", "electronic permittivity: r²SCAN", "refractive index: r²SCAN, of the electrons alone, at long wavelengths"], "in_general": "Perturbation theory gives the electronic permittivity and, except in most magnets, the Born charges. Where it can't take the ground state's functional, another stands in. Harmonic vibrations give the ions' part. Against measurements, r²SCAN's electronic permittivity was typically 5% off (HSE06's 2%), at worst 31% high or 66% low, and the top frequency 3%. Across 120 crystals, r²SCAN's static permittivity was typically 4% off below 20, and 21% above. Our DFT code gives the electrons' response and force constants. A repeat uses VASP. Our own scripts take slopes where runs give only forces or Berry phases, impose symmetry and sum rules, find the modes, and apply Gonze and Lee's formulas."}, "notes": ["Our DFT code calculated the response to a field by perturbation theory in r²SCAN, and the vibrations at Γ from displacements in r²SCAN+D4, for the relaxed crystal."], "structure": {"cell": {"a": 5.149}, "sites": [["Sr", "4a", 0, 0, 0], ["O", "4b", 0.5, 0.5, 0.5]], "relaxed_in": "r²SCAN+D4", "starting_structure": "a measured one from the Crystallography Open Database"}, "values": {"electronic_permittivity": "3.52 (in r²SCAN)", "static_permittivity": 16.7, "refractive_index": "1.876 (in r²SCAN)", "birefringence": "0 (in r²SCAN)", "lowest_optical_vibration_at_Γ_in_cm⁻¹": 217, "highest_vibration_at_Γ_without_the_longitudinal_shift_in_cm⁻¹": 217, "highest_vibration_at_Γ_with_the_longitudinal_shift_in_cm⁻¹": 473}, "notes_on_the_results": {"notes": ["Electronic permittivity ε∞, with the ions held: 3.52. Well below the gap and above the vibrations, the mean gives a refractive index of 1.876.", "Born charges in e, as means over directions: Sr +2.42, O −2.42.", "Static permittivity, with the ions free and the cell held: 16.7. The ions' part comes from the vibration at 217 cm⁻¹, whose kinetic energy is 85% O and 15% Sr.", "Optical vibrations at Γ, without the longitudinal shift, in cm⁻¹: 217* (×3). Those marked * are infrared-active. With the field that a long polar wave brings, the highest frequency in any direction is 473 cm⁻¹."]}, "run_times": {"this_calculation": ["Our DFT code, r²SCAN+D4 finite-difference Γ-point phonons with their ground state (2 atoms, 7×7×7 k-mesh): 6 s on 4 vCPUs (Intel Xeon).", "Our DFT code, r²SCAN DFPT permittivity and Born charges with their ground state (2 atoms, 7×7×7 k-mesh, 8×8×8 k-mesh for the field's response in a reduced basis): 14 s on 4 vCPUs (Intel Xeon).", "Together these used 80 vCPU-seconds."]}}